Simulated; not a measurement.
{"subject": "A step of wet etching: the Sn–O bond of Sn(OH)₃–OSn(OH)₃, attacked in water by HF, with 1 further water molecule", "context": "The cluster is a free molecule that stands for one site of SnO₂, with no lattice to hold it. A metal starts with at most four neighbours here, fewer than it has in many solids, and so may react far more easily than its film. Its levels include its uptake of water, which is taken to be fast, so they aren't like for like with a nonmetal's. It can take up only the case's own few waters, which it shares with any second metal, so it may still have too few. The etchant is met in dilute HF. Clusters and etchants are crossed systematically, so this needn't be a workable etch, and one step's rate isn't a film's etch rate.", "cluster_smiles": "[OH][Sn]([OH])([OH])[O:2][Sn:1]([OH])([OH])[OH]", "etchant_smiles": "[FH:3]", "numbered_atoms": "1 is the centre, 2 leaves it, and 3 or an atom like it attacks. Protons on N, O, S and halogens are free to move, so the names are of the starting forms.", "total_charge": 0, "method": {"search": "A learned potential (OrbMol-v2), with a correction for the solvent that we fitted to DFT, searched at random for the complexes, intermediates and saddles, with protons passing directly or by way of the other molecules. It kept only paths on which the named etchant breaks the named bond, though a water may bind the centre too, and which leave the cluster's other bonds whole. So an attack by another of the molecules, on another bond or on a capping group may be faster. It also left out structures with a further bridge to a metal, which can be much lower. Most of that search ran on a quicker network that we taught to copy the potential, which then refined the lowest. A second search tried more of the waters on each metal, and other ways of sharing them and their protons, at the minima and saddles of the likelier paths, and a third did so again at those that then seemed to decide the barrier. DFT converged those that seemed clearly lower, and ωB97M-V chose among them. B3LYP-D4 binds each of a metal's ligands about 10 kJ/mol more weakly than ωB97M-V. That, and its liking for H₃O⁺, were then allowed for in choosing those forms, the paths and the side wells. All structures are closed shells, so no path by way of radicals, or of the solid's own electrons and holes, was searched.", "structures_and_vibrations": "B3LYP-D4 in PySCF, in a C-PCM continuum of water with SMD's radii (but at least 2 Å for metals), then converged the lowest candidates, followed each saddle downhill to both its ends by relaxations in short steps, and gave the vibrations, by differences of its forces. Its basis is def2-SVP on H to F, and def2-TZVP on heavier atoms without the main groups' f functions, with diffuse functions on N, chalcogens and halogens. Every structure, vibration and energy here is from DFT or beyond. ", "energies": "Final energies are single points by PySCF, in the def2-TZVPD basis with density fitting, in SMD's continuum of water at 25 °C, with SMD18's radii for Br and I and at least 2 Å for each metal. Elements past Kr have def2's scalar-relativistic core potentials, and there is no other relativity, no spin–orbit coupling and no counterpoise correction. The second continuum is C-PCM, with 1.2 times the van der Waals radii (1.32 Å for H, and at least 2.4 Å for metals) and no surface tensions. The values in a vacuum are on the same structures. There most ions with two or more negative charges don't bind their last electrons, which only the basis holds in. CCSD(T) is a composite estimate of its basis limit in a vacuum, with ωB97M-V's solvation energy added: Hartree–Fock in quadruple zeta, MP2's correlation extrapolated from triple and quadruple zeta (both by PySCF), and Psi4's DLPNO-CCSD(T) less its local MP2 in triple zeta, with its normal cut-offs, but for a tight one on pairs and looser ones on triples. The bases are jun-cc-pV(n+d)Z for H, B to F and Al to Cl, cc-pwCVnZ for the d block, and aug-cc-pwCVnZ less its highest diffuse shell for the heavier p block, with core potentials from Cu on. The d block's outer cores and the heavier p block's d shells are correlated, and other cores are frozen. On 14 small reactions of ours, the local approximation was 0.014 eV (0.6% of their mean size) from canonical CCSD(T) on average, and at most 0.04 eV (3%), and bound every complex a little too weakly.", "charges_and_bond_orders": "Charges, Wiberg's bond orders (both in intrinsic atomic orbitals) and frontier levels are ωB97M-V's in SMD. Atoms are numbered by their lines in that point's own structure, and angles are in degrees.", "free_energies": "A free energy adds to each method's energy the zero-point and thermal terms of a rigid rotor and harmonic oscillator, with Grimme's free-rotor entropy for soft modes, at 1 mol/L. Each state is the lowest arrangement that was found for it, with no symmetry number or entropy of conformers, so values are for one bond. Changes of conformer and of hydrogen bonds, the moves of protons away from an intermediate's centre or within the reactants' and products' complexes, and a metal's uptake of water are all taken to be fast.", "barriers_and_rates": "The barrier is the largest rise in free energy along the path, from the separate reactants, their complex, or any intermediate that is reached before that rise's top. B3LYP-D4, with estimated thermal terms, judges which minima off the path are so reached. But where such a minimum seemed deep enough to raise the barrier, and its way in lay within about 30 kJ/mol of that top, ωB97M-V at 25 °C settles it for all methods. Every method's barrier is along the path that is lowest by ωB97M-V, which needn't be its own lowest. Rates are Eyring's, with no tunnelling or recrossing. The continuum is that of pure water at 25 °C at every temperature, which is a rough stand-in for a hot or concentrated bath, and its own entropy is counted in the energy. Bringing molecules together costs a gas's entropy here, so a barrier from the separate reactants probably grows too fast with temperature, by roughly 15 kJ/mol in 100 K, and these rates give no reliable activation energy."}, "known_errors": "These calculations missed their check against measurements, in every method. On 31 measured rates of molecules in water, ωB97M-V's barriers are 13 kJ/mol (17%) off on average, which is over a hundredfold in rate. It orders 49 of 53 clearly different pairs of molecules' rates rightly, but its differences are about as far off as the measured ones are large. Against 19 etch rates of Si, Ge and their compounds, each taken as one site's barrier, it's 27 kJ/mol (30%) off, and orders only 16 of 21 clear pairs rightly, so it doesn't predict selectivities. Its 22 activation energies are 30 kJ/mol (51%) too low on average. No molecule tested an oxidation, fluoride's attack on Si, or any bond of Si or Ge but Si–O, and nothing tested HfO₂, ZrO₂, a low-k film or any III–V compound but AlN. For metals, ωB97M-V's barriers are 15 kJ/mol (29%) too low on average for eight exchanges on dissolved Al and Ga. Against nine etch rates of metals' oxides they are 44 (54%) too low, and order only 8 of 14 clear pairs rightly. In our own tests, three new searches in place of the one, with an earlier and less thorough way of following them up, moved 102 barriers by 4 kJ/mol (6%) on average, 13 of them by over 10, and by at most 26. Converging and vibrating the structures again in a triple-zeta basis on every atom moved 21 smaller cases' barriers by 1.2 kJ/mol (1.4%) on average, and by at most 4. The forces leave out the grid's response. Adding it, on a finer grid, moved 34 structures' free energies by 0.3 kJ/mol on average (0.4% of a typical barrier), and by at most 3.", "separate_reactants": {"about": "The zero of every level is the cluster alone at 1 mol/L, and the etchant together with its waters at 1 mol/L, each in the continuum. Its metal has taken up no more water there, so the other levels include any that it then binds.", "cluster": {"centre": "Sn6", "centre's_charge": 2.04, "centre's_neighbours": [{"atoms": "Sn6–O5", "group": "O(Sn), which leaves", "length_ang": 1.967, "bond_order": 0.71, "charge": -1.03, "hydrogen_bonds_accepted": 0}, {"atoms": "Sn6–O7", "group": "OH", "length_ang": 1.975, "bond_order": 0.72, "charge": -0.91, "hydrogen_bonds_accepted": 0, "angle_from_the_leaving_atom": 105}, {"atoms": "Sn6–O8", "group": "OH", "length_ang": 1.995, "bond_order": 0.66, "charge": -0.9, "hydrogen_bonds_accepted": 1, "angle_from_the_leaving_atom": 103}, {"atoms": "Sn6–O9", "group": "OH", "length_ang": 1.979, "bond_order": 0.71, "charge": -0.91, "hydrogen_bonds_accepted": 0, "angle_from_the_leaving_atom": 114}], "highest_filled_eV": -11.376, "lowest_empty_eV": -0.592}, "etchant_with_its_waters": {"molecules": "HF + H₂O", "highest_filled_eV": -12.33}}, "mechanism": "binding first: the metal takes a new group, beside its waters or in place of one, and the bond breaks afterwards", "lowest_path_found": [{"point": "the reactants' complex", "molecules": "Sn₂H₈O₈ + HF", "free_energy_at_25_C_kJ_per_mol": {"ωB97M-V": -6.0, "PBE0-D3(BJ)": -4.7, "r²SCAN-D4": -14.5, "LC-ωPBE-D3(BJ)": -3.7, "ωB97M-V in C-PCM": -7.2}, "energy_without_thermal_terms_by_ωB97M-V_kJ_per_mol": -65.0, "centre": "Sn6", "centre's_charge": 2.0, "centre's_neighbours": [{"atoms": "Sn6–O5", "group": "O(Sn), which leaves", "length_ang": 1.99, "bond_order": 0.65, "charge": -1.03, "hydrogen_bonds_accepted": 0}, {"atoms": "Sn6–O7", "group": "OH", "length_ang": 1.987, "bond_order": 0.7, "charge": -0.92, "hydrogen_bonds_accepted": 0, "angle_from_the_leaving_atom": 124}, {"atoms": "Sn6–O8", "group": "OH", "length_ang": 2.032, "bond_order": 0.55, "charge": -0.84, "hydrogen_bonds_accepted": 1, "angle_from_the_leaving_atom": 110}, {"atoms": "Sn6–O9", "group": "OH", "length_ang": 2.013, "bond_order": 0.64, "charge": -0.95, "hydrogen_bonds_accepted": 0, "angle_from_the_leaving_atom": 98}, {"atoms": "Sn6–O11", "group": "OH₂", "length_ang": 2.265, "bond_order": 0.3, "charge": -0.72, "hydrogen_bonds_accepted": 0, "angle_from_the_leaving_atom": 89}]}, {"point": "saddle 1", "what": "Between the two ends of its descents, Sn6–F10 forms and H18 moves from F10 to O11.", "unstable_mode_per_cm": "35i", "that_mode_mostly_changes": ["Sn6–F10"], "free_energy_at_25_C_kJ_per_mol": {"ωB97M-V": -1.8, "PBE0-D3(BJ)": 4.0, "r²SCAN-D4": -9.0, "LC-ωPBE-D3(BJ)": 2.8, "ωB97M-V in C-PCM": -4.9}, "energy_without_thermal_terms_by_ωB97M-V_kJ_per_mol": -58.8, "centre": "Sn6", "centre's_charge": 2.03, "centre's_neighbours": [{"atoms": "Sn6–O5", "group": "OH(Sn), which leaves", "length_ang": 2.043, "bond_order": 0.52, "charge": -0.85, "hydrogen_bonds_accepted": 0}, {"atoms": "Sn6–O7", "group": "OH", "length_ang": 1.975, "bond_order": 0.72, "charge": -0.91, "hydrogen_bonds_accepted": 0, "angle_from_the_leaving_atom": 107}, {"atoms": "Sn6–O8", "group": "OH", "length_ang": 1.966, "bond_order": 0.75, "charge": -0.9, "hydrogen_bonds_accepted": 0, "angle_from_the_leaving_atom": 113}, {"atoms": "Sn6–O9", "group": "OH", "length_ang": 1.965, "bond_order": 0.75, "charge": -0.92, "hydrogen_bonds_accepted": 0, "angle_from_the_leaving_atom": 101}, {"atoms": "Sn6–F10", "group": "FH", "length_ang": 2.989, "bond_order": 0.06, "charge": -0.57, "hydrogen_bonds_accepted": 1, "angle_from_the_leaving_atom": 77}], "other_changing_bonds": [{"atoms": "F10–H18", "length_ang": 1.03, "bond_order": 0.53}, {"atoms": "O11–H18", "length_ang": 1.371, "bond_order": 0.28}]}, {"point": "intermediate 1", "what": "an intermediate with the bond whole, and a new group other than water on the metal", "molecules": "Sn₂H₉O₈F", "free_energy_at_25_C_kJ_per_mol": {"ωB97M-V": -61.6, "PBE0-D3(BJ)": -50.2, "r²SCAN-D4": -69.6, "LC-ωPBE-D3(BJ)": -57.7, "ωB97M-V in C-PCM": -69.9}, "energy_without_thermal_terms_by_ωB97M-V_kJ_per_mol": -126.4, "centre": "Sn6", "centre's_charge": 2.05, "centre's_neighbours": [{"atoms": "Sn6–O5", "group": "OH(Sn), which leaves", "length_ang": 2.125, "bond_order": 0.4, "charge": -0.86, "hydrogen_bonds_accepted": 0}, {"atoms": "Sn6–O7", "group": "OH", "length_ang": 1.997, "bond_order": 0.64, "charge": -0.9, "hydrogen_bonds_accepted": 1, "angle_from_the_leaving_atom": 85}, {"atoms": "Sn6–O8", "group": "OH", "length_ang": 2.015, "bond_order": 0.59, "charge": -0.87, "hydrogen_bonds_accepted": 1, "angle_from_the_leaving_atom": 85}, {"atoms": "Sn6–O9", "group": "OH", "length_ang": 1.984, "bond_order": 0.69, "charge": -0.92, "hydrogen_bonds_accepted": 0, "angle_from_the_leaving_atom": 87}, {"atoms": "Sn6–F10", "group": "F", "length_ang": 2.013, "bond_order": 0.48, "charge": -0.67, "hydrogen_bonds_accepted": 0, "angle_from_the_leaving_atom": 177}]}, {"point": "saddle 2", "what": "Between the two ends of its descents, Sn6–O5 breaks.", "unstable_mode_per_cm": "62i", "that_mode_mostly_changes": ["O5–Sn6"], "free_energy_at_25_C_kJ_per_mol": {"ωB97M-V": -7.4, "PBE0-D3(BJ)": -2.8, "r²SCAN-D4": -15.3, "LC-ωPBE-D3(BJ)": -3.3, "ωB97M-V in C-PCM": -5.2}, "energy_without_thermal_terms_by_ωB97M-V_kJ_per_mol": -75.6, "centre": "Sn6", "centre's_charge": 2.08, "centre's_neighbours": [{"atoms": "Sn6–O5", "group": "OH(Sn), which leaves", "length_ang": 3.298, "bond_order": 0.03, "charge": -0.9, "hydrogen_bonds_accepted": 1}, {"atoms": "Sn6–O7", "group": "OH", "length_ang": 1.994, "bond_order": 0.65, "charge": -0.87, "hydrogen_bonds_accepted": 1, "angle_from_the_leaving_atom": 76}, {"atoms": "Sn6–O8", "group": "OH", "length_ang": 1.958, "bond_order": 0.76, "charge": -0.93, "hydrogen_bonds_accepted": 0, "angle_from_the_leaving_atom": 95}, {"atoms": "Sn6–O9", "group": "OH", "length_ang": 1.968, "bond_order": 0.73, "charge": -0.91, "hydrogen_bonds_accepted": 0, "angle_from_the_leaving_atom": 57}, {"atoms": "Sn6–F10", "group": "F", "length_ang": 1.955, "bond_order": 0.56, "charge": -0.63, "hydrogen_bonds_accepted": 0, "angle_from_the_leaving_atom": 158}]}, {"point": "the products' complex", "molecules": "SnH₅O₄F + SnH₄O₄", "free_energy_at_25_C_kJ_per_mol": {"ωB97M-V": -33.7, "PBE0-D3(BJ)": -31.3, "r²SCAN-D4": -41.8, "LC-ωPBE-D3(BJ)": -31.9, "ωB97M-V in C-PCM": -28.2}, "energy_without_thermal_terms_by_ωB97M-V_kJ_per_mol": -96.3, "centre": "Sn6", "centre's_charge": 2.05, "centre's_neighbours": [{"atoms": "Sn6–O5", "group": "OH(Sn), which leaves", "length_ang": 4.133, "bond_order": 0, "charge": -0.94, "hydrogen_bonds_accepted": 0}, {"atoms": "Sn6–O1", "group": "OH", "length_ang": 1.998, "bond_order": 0.64, "charge": -0.88, "hydrogen_bonds_accepted": 1}, {"atoms": "Sn6–O7", "group": "OH₂", "length_ang": 2.178, "bond_order": 0.35, "charge": -0.72, "hydrogen_bonds_accepted": 0}, {"atoms": "Sn6–O8", "group": "OH", "length_ang": 1.985, "bond_order": 0.69, "charge": -0.92, "hydrogen_bonds_accepted": 0}, {"atoms": "Sn6–O9", "group": "OH", "length_ang": 1.995, "bond_order": 0.65, "charge": -0.88, "hydrogen_bonds_accepted": 1}, {"atoms": "Sn6–F10", "group": "F", "length_ang": 2.013, "bond_order": 0.47, "charge": -0.68, "hydrogen_bonds_accepted": 0}], "imaginary_modes_counted_as_real_per_cm": ["20i"]}], "barrier": {"at_25_C_kJ_per_mol": {"ωB97M-V": 54.2, "PBE0-D3(BJ)": 47.4, "r²SCAN-D4": 54.2, "LC-ωPBE-D3(BJ)": 54.4, "ωB97M-V in C-PCM": 64.7}, "range_over_the_methods_kJ_per_mol": 17.3, "that_range_as_percent_of_ωB97M-V's_barrier": 32, "by_ωB97M-V_it_runs": "from intermediate 1 to saddle 2", "its_parts_by_ωB97M-V_kJ_per_mol": {"energy_in_a_vacuum": 64.9, "the_continuum": -14.1, "zero_point_energy": 1.5, "thermal_enthalpy": -2.5, "minus_T_times_entropy": 4.4}, "the_same_rise_by_the_structures'_B3LYP-D4_kJ_per_mol": 48.3}, "rates": [{"celsius": 25, "barrier_by_ωB97M-V_kJ_per_mol": 54.2, "log10_of_the_rate_per_second_with_1_mol_per_L_of_etchant": {"ωB97M-V": 3.3, "PBE0-D3(BJ)": 4.5, "r²SCAN-D4": 3.3, "LC-ωPBE-D3(BJ)": 3.3, "ωB97M-V in C-PCM": 1.5}}, {"celsius": 80, "barrier_by_ωB97M-V_kJ_per_mol": 55.0, "log10_of_the_rate_per_second_with_1_mol_per_L_of_etchant": {"ωB97M-V": 4.7, "PBE0-D3(BJ)": 5.7, "r²SCAN-D4": 4.7, "LC-ωPBE-D3(BJ)": 4.7, "ωB97M-V in C-PCM": 3.2}}], "another_path": {"mechanism": "binding first: the metal takes a new group, beside its waters or in place of one, and the bond breaks afterwards", "points": ["the reactants' complex", {"point": "saddle 3", "what": "Between the two ends of its descents, Sn6–F10 forms and H17 moves from F10 to O11.", "unstable_mode_per_cm": "59i", "that_mode_mostly_changes": ["Sn6–F10"], "free_energy_at_25_C_kJ_per_mol": {"ωB97M-V": 2.0, "PBE0-D3(BJ)": 7.6, "r²SCAN-D4": -7.4, "LC-ωPBE-D3(BJ)": 7.1, "ωB97M-V in C-PCM": -0.8}, "energy_without_thermal_terms_by_ωB97M-V_kJ_per_mol": -60.3, "centre": "Sn6", "centre's_charge": 2.0, "centre's_neighbours": [{"atoms": "Sn6–O5", "group": "O(Sn), which leaves", "length_ang": 1.965, "bond_order": 0.71, "charge": -1.03, "hydrogen_bonds_accepted": 0}, {"atoms": "Sn6–O7", "group": "OH", "length_ang": 2.009, "bond_order": 0.62, "charge": -0.88, "hydrogen_bonds_accepted": 1, "angle_from_the_leaving_atom": 105}, {"atoms": "Sn6–O8", "group": "OH", "length_ang": 1.973, "bond_order": 0.73, "charge": -0.91, "hydrogen_bonds_accepted": 0, "angle_from_the_leaving_atom": 117}, {"atoms": "Sn6–O9", "group": "OH", "length_ang": 1.982, "bond_order": 0.7, "charge": -0.92, "hydrogen_bonds_accepted": 0, "angle_from_the_leaving_atom": 109}, {"atoms": "Sn6–F10", "group": "FH", "length_ang": 2.889, "bond_order": 0.07, "charge": -0.56, "hydrogen_bonds_accepted": 0, "angle_from_the_leaving_atom": 83}], "other_changing_bonds": [{"atoms": "F10–H17", "length_ang": 1.026, "bond_order": 0.54}, {"atoms": "O11–H17", "length_ang": 1.39, "bond_order": 0.28}]}, {"point": "intermediate 2", "what": "an intermediate with the bond whole, and a new group other than water on the metal", "molecules": "Sn₂H₉O₈F", "free_energy_at_25_C_kJ_per_mol": {"ωB97M-V": -50.5, "PBE0-D3(BJ)": -39.9, "r²SCAN-D4": -59.9, "LC-ωPBE-D3(BJ)": -45.0, "ωB97M-V in C-PCM": -58.4}, "energy_without_thermal_terms_by_ωB97M-V_kJ_per_mol": -120.9, "centre": "Sn6", "centre's_charge": 2.03, "centre's_neighbours": [{"atoms": "Sn6–O5", "group": "O(Sn), which leaves", "length_ang": 1.973, "bond_order": 0.69, "charge": -1.04, "hydrogen_bonds_accepted": 0}, {"atoms": "Sn6–O7", "group": "OH", "length_ang": 1.98, "bond_order": 0.71, "charge": -0.91, "hydrogen_bonds_accepted": 0, "angle_from_the_leaving_atom": 124}, {"atoms": "Sn6–O8", "group": "OH", "length_ang": 2.01, "bond_order": 0.61, "charge": -0.89, "hydrogen_bonds_accepted": 1, "angle_from_the_leaving_atom": 107}, {"atoms": "Sn6–O9", "group": "OH₂", "length_ang": 2.234, "bond_order": 0.32, "charge": -0.72, "hydrogen_bonds_accepted": 0, "angle_from_the_leaving_atom": 92}, {"atoms": "Sn6–F10", "group": "F", "length_ang": 2.007, "bond_order": 0.48, "charge": -0.67, "hydrogen_bonds_accepted": 0, "angle_from_the_leaving_atom": 96}]}, {"point": "saddle 4", "what": "Between the two ends of its descents, H18 moves from O4 to O5.", "unstable_mode_per_cm": "1271i", "that_mode_mostly_changes": ["O4–H18", "O5–H18"], "free_energy_at_25_C_kJ_per_mol": {"ωB97M-V": -1.7, "PBE0-D3(BJ)": 1.3, "r²SCAN-D4": -19.9, "LC-ωPBE-D3(BJ)": -1.4, "ωB97M-V in C-PCM": -10.1}, "energy_without_thermal_terms_by_ωB97M-V_kJ_per_mol": -56.7, "centre": "Sn6", "centre's_charge": 2.05, "centre's_neighbours": [{"atoms": "Sn6–O5", "group": "OH(Sn), which leaves", "length_ang": 2.0, "bond_order": 0.59, "charge": -0.94, "hydrogen_bonds_accepted": 0}, {"atoms": "Sn6–O7", "group": "OH", "length_ang": 1.984, "bond_order": 0.69, "charge": -0.92, "hydrogen_bonds_accepted": 0, "angle_from_the_leaving_atom": 117}, {"atoms": "Sn6–O8", "group": "OH", "length_ang": 1.983, "bond_order": 0.69, "charge": -0.92, "hydrogen_bonds_accepted": 0, "angle_from_the_leaving_atom": 118}, {"atoms": "Sn6–O9", "group": "OH₂", "length_ang": 2.19, "bond_order": 0.35, "charge": -0.73, "hydrogen_bonds_accepted": 0, "angle_from_the_leaving_atom": 88}, {"atoms": "Sn6–F10", "group": "F", "length_ang": 2.009, "bond_order": 0.48, "charge": -0.67, "hydrogen_bonds_accepted": 0, "angle_from_the_leaving_atom": 91}], "other_changing_bonds": [{"atoms": "O4–H18", "length_ang": 1.264, "bond_order": 0.38}, {"atoms": "O5–H18", "length_ang": 1.192, "bond_order": 0.44}]}, "intermediate 1", "saddle 2", "the products' complex"], "barrier_at_25_C_kJ_per_mol": {"ωB97M-V": 54.2, "PBE0-D3(BJ)": 47.4, "r²SCAN-D4": 54.2, "LC-ωPBE-D3(BJ)": 54.4, "ωB97M-V in C-PCM": 64.7}}, "net_reaction": {"about": "That bond's reaction with the neutral reagent, between separate molecules in the continuum with no explicit water, each at 1 mol/L but for water, which is pure. Against eight measured equilibria, ωB97M-V's net reactions are 28 kJ/mol (109%) too favourable for the four in which HF replaces a borate's OH, and 6 (47%) off on average for the rest. Against the NBS tables (Wagman et al., J. Phys. Chem. Ref. Data 11, Suppl. 2, 1982), ωB97M-V in SMD hydrates a lone HF 14 kJ/mol (43%) too weakly, and a water 4 kJ/mol (16%) too strongly, which by itself makes the side with HF too high.", "smiles": "F + [OH][Sn]([OH])([OH])[O][Sn]([OH])([OH])[OH] >> [OH][Sn]([OH])([OH])[F] + [OH][Sn]([OH])([OH])[OH]", "free_energy_at_25_C_kJ_per_mol": {"ωB97M-V": -36.4, "PBE0-D3(BJ)": -34.4, "r²SCAN-D4": -37.4, "LC-ωPBE-D3(BJ)": -36.9, "CCSD(T)": -28.8, "ωB97M-V in C-PCM": -29.8}, "energy_without_thermal_terms_by_ωB97M-V_kJ_per_mol": -13.9}, "starts_in_the_search": 11569, "series": ["M(OH)₃–OM(OH)₃, in which what changes is the element M", "Sn(OH)₃ bound to a metal through O, in which what changes is the group that leaves", "Sn(OH)₃–OSn(OH)₃ with each etchant"], "structures_ang": {"the separate cluster": ["O -0.421 2.334 -2.634", "Sn 0.180 0.632 -1.827", "O -1.184 -0.805 -1.900", "O 1.748 0.266 -2.974", "O 0.705 0.895 0.064", "Sn 0.072 -0.106 1.635", "O -0.636 1.274 2.857", "O -1.339 -1.302 0.886", "O 1.493 -1.067 2.622", "H -1.204 2.687 -2.177", "H -1.347 -1.128 -0.982", "H 2.152 -0.593 -2.761", "H -0.697 0.946 3.771", "H -1.331 -2.187 1.290", "H 1.810 -1.846 2.132"], "the reactants' complex": ["O -1.195 1.165 1.822", "Sn -1.336 -0.785 1.369", "O -3.095 -1.547 1.832", "O -0.068 -1.905 2.380", "O -1.017 -0.747 -0.570", "Sn 0.406 0.223 -1.568", "O 0.044 1.495 -3.050", "O 2.114 0.273 -0.468", "O 0.980 -1.280 -2.777", "F 2.418 -1.460 1.199", "O -0.070 2.090 -0.376", "H -0.825 1.334 2.706", "H -3.825 -0.988 1.513", "H 0.839 -1.792 2.016", "H 0.164 1.051 -3.906", "H 2.238 1.130 -0.025", "H 1.096 -2.107 -2.282", "H 2.288 -0.734 0.496", "H -0.678 2.698 -0.830", "H -0.479 1.885 0.519"], "saddle 1": ["O 3.436 0.687 0.736", "Sn 1.534 0.638 0.062", "O 0.536 0.732 1.798", "O 1.751 2.171 -1.185", "O -0.495 0.644 -0.789", "Sn -2.264 -0.176 -0.175", "O -3.672 1.167 -0.513", "O -2.892 -1.602 -1.372", "O -1.885 -0.515 1.723", "F -0.443 -2.535 -0.395", "O 1.559 -1.247 -0.701", "H 3.585 0.025 1.431", "H 1.142 0.660 2.554", "H 2.670 2.487 -1.169", "H -3.603 1.927 0.090", "H -2.222 -2.312 -1.375", "H -0.996 -0.109 1.914", "H 0.435 -2.012 -0.527", "H 2.367 -1.731 -0.462", "H -0.541 1.101 -1.647"], "intermediate 1": ["O -0.445 2.916 1.348", "Sn 0.307 1.078 1.472", "O 2.116 0.412 1.020", "O -1.075 -0.546 1.688", "O -0.304 0.914 -0.563", "Sn -0.148 -0.716 -1.916", "O 1.813 -0.586 -1.564", "O -1.241 -1.730 -0.560", "O -1.071 0.423 -3.253", "F 0.024 -2.315 -3.127", "O 0.514 1.152 3.473", "H -0.441 3.341 2.221", "H 2.137 0.054 0.100", "H -0.939 -1.110 2.470", "H 2.296 -1.356 -1.906", "H -1.204 -2.695 -0.669", "H -1.203 -0.060 -4.085", "H -1.178 -1.139 0.852", "H 1.023 0.395 3.806", "H -0.982 1.567 -0.807"], "saddle 2": ["O 1.700 -0.233 -1.060", "Sn -0.018 -1.281 -1.065", "O 0.420 -1.573 1.117", "O -0.454 -1.147 -3.034", "O -1.572 -0.205 -0.386", "Sn -0.053 2.231 1.240", "O 0.080 0.681 2.487", "O 1.573 2.180 0.152", "O -1.796 2.470 0.357", "F 0.128 3.853 2.316", "O 0.046 -3.270 -1.031", "H -0.706 0.583 3.055", "H 0.332 -0.744 1.676", "H -0.631 -0.229 -3.296", "H 1.287 -1.963 1.319", "H 1.648 1.292 -0.302", "H -1.960 1.608 -0.095", "H 1.990 -0.068 -1.974", "H -0.099 -3.622 -1.925", "H -1.915 -0.564 0.449"], "the products' complex": ["O 1.235 -0.449 1.589", "Sn 0.109 2.179 -0.899", "O -1.773 1.838 -0.426", "O 0.520 0.679 -2.179", "O 1.389 2.103 0.597", "Sn -0.287 -1.643 1.091", "O 0.448 -1.608 -0.958", "O 0.019 -3.598 0.941", "O -1.920 -0.793 0.322", "F -1.028 -1.732 2.961", "O 0.385 3.978 -1.658", "H 0.496 -0.715 -1.448", "H -1.863 0.887 -0.149", "H 1.377 0.789 -2.626", "H 1.306 -2.048 -1.085", "H -0.179 -4.040 1.783", "H -2.652 -0.828 0.961", "H 1.305 -0.375 2.556", "H -0.253 4.184 -2.363", "H 1.366 1.190 0.987"], "saddle 3": ["O -2.044 -2.572 0.293", "Sn -0.850 -1.280 -0.685", "O -1.768 -1.581 -2.422", "O 0.722 -0.140 -1.856", "O -1.148 0.325 0.447", "Sn 0.105 1.670 1.142", "O 1.657 1.628 -0.133", "O 0.532 1.598 3.066", "O -0.760 3.453 1.114", "F 1.689 -0.664 1.767", "O 0.848 -2.137 0.050", "H -2.852 -2.757 -0.213", "H -1.442 -1.027 -3.150", "H 0.379 0.340 -2.630", "H 1.861 2.511 -0.488", "H -1.148 3.651 0.245", "H 1.368 -1.331 1.055", "H 1.188 0.554 -1.294", "H 1.007 0.771 3.258", "H 0.656 -3.010 0.435"], "intermediate 2": ["O -0.109 -1.813 1.222", "Sn 1.427 -0.932 0.239", "O 2.023 -2.465 -0.931", "O 0.996 0.657 1.813", "O 0.571 0.227 -1.132", "Sn -1.120 1.226 -0.940", "O -2.668 1.024 -2.157", "O -1.145 1.997 0.916", "O -2.090 -0.495 0.103", "F -0.468 2.902 -1.831", "O 3.251 -0.618 0.966", "H -0.157 -2.759 1.007", "H 1.307 -2.756 -1.519", "H 0.201 1.234 1.614", "H -2.652 1.717 -2.839", "H -2.585 -1.082 -0.494", "H -1.425 -1.081 0.593", "H 1.744 1.263 1.949", "H -0.985 2.955 0.908", "H 3.886 -1.201 0.516"], "saddle 4": ["O 1.455 2.021 1.794", "Sn 0.058 0.613 1.684", "O -0.915 0.010 3.306", "O -1.471 1.979 0.938", "O -0.799 0.050 -0.131", "Sn -0.142 -0.609 -1.902", "O 1.443 0.309 -2.663", "O -0.816 -2.352 -2.566", "O 1.320 -1.826 -0.817", "F -1.508 0.496 -2.876", "O 1.350 -0.949 1.586", "H 1.058 2.908 1.768", "H -1.678 0.584 3.488", "H -2.309 1.957 1.430", "H 1.167 1.039 -3.243", "H 2.221 -0.739 1.961", "H 1.415 -1.541 0.166", "H -1.406 1.053 0.080", "H -1.559 -2.225 -3.179", "H 1.118 -2.777 -0.821"]}, "run_times": ["search by a learned potential (OrbMol-v2) plus a model of solvation, 5 runs (5 to 20 atoms): 31 to 2,131 s each on 16 vCPUs (AMD EPYC, Intel Xeon).", "convergence of saddles, with the descents to their ends, by B3LYP-D4 in C-PCM water, in PySCF, 5 runs (20 atoms): 494 to 772 s each on 8 vCPUs (AMD EPYC, Intel Xeon).", "relaxation of the lowest candidates by B3LYP-D4 in C-PCM water, in PySCF, 6 runs (15 to 20 atoms): 288 to 653 s each on 8 vCPUs (AMD EPYC).", "vibrations by B3LYP-D4 in C-PCM water, in PySCF, 9 runs (15 to 20 atoms): 254 to 739 s each on 16 vCPUs (AMD EPYC, Intel Xeon).", "def2-TZVPD single points in PySCF, in four functionals in SMD water, and in ωB97M-V also in C-PCM and a vacuum, 15 runs (2 to 20 atoms): 11 to 1,090 s each on 4 vCPUs (AMD EPYC, Intel Xeon).", "search by a learned potential (OrbMol-v2) plus a model of solvation, 4 runs (2 to 9 atoms): 11 to 243 s each on 4 vCPUs (AMD EPYC).", "relaxation of the lowest candidates by B3LYP-D4 in C-PCM water, in PySCF, 4 runs (2 to 9 atoms): 12 to 130 s each on 4 vCPUs (AMD EPYC).", "vibrations by B3LYP-D4 in C-PCM water, in PySCF, 4 runs (2 to 9 atoms): 7 to 149 s each on 4 vCPUs (AMD EPYC, Intel Xeon)."]}